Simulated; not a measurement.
{"formula": "MnTi2Te4", "space_group": "C2/m", "property": "band gap", "method": {"name": "HSE06, without phonons or spin–orbit coupling", "program": "dft", "known_error": "In our tests HSE06 left no gap in two magnets that are measured to have one of about 1 eV or more."}, "notes": ["The calculation keeps the crystal's symmetry, so it could miss a gap that needs orbitals or charges to order, or atoms to pair.", "The remaining notes are on the crystal's structure and ground state.", "r²SCAN can give a metal moments that are too large, or that the real one lacks, and can choose the wrong order."], "caution": "Some of these results are doubtful; see the notes after them.", "structure": {"cell": {"a": 14.772, "b": 3.931, "c": 6.934, "beta": 117.54}, "sites": [["Mn", "2a", 0, 0, 0], ["Ti", "4i", 0.2508, 0, 0.2928], ["Te", "4i", 0.1139, 0, 0.4569], ["Te", "4i", 0.3627, 0, 0.0291]], "relaxed_in": "r²SCAN", "starting_structure": "a calculated one from the Alexandria database"}, "values": {"band_gap_eV": 0.0}, "ground_state": {"method": "r²SCAN", "program": "dft", "energy_above_hull_meV_per_atom": 0, "band_gap_eV": 0.0, "band_gap_with_spin_orbit_eV": 0.0, "magnetic_order": "ferrimagnetic", "kind_of_order_is_decided_in_this_method": false}, "notes_on_the_results": {"notes": ["The bands touch, cross or nearly do, so any gap is under 0.05 eV.", "The band edges aren't followed once the gap has closed, so how far the bands overlap or have crossed is unknown.", "It isn't counted as a half-metal in HSE06: the majority spin has a gap of 0.52 eV, but the Fermi level lies at or beyond its lower edge.", "HSE06's state is the lower of two that were found with the d or f orbitals filled differently, by 11 meV per atom.", "The remaining notes are on the crystal's structure and ground state.", "The magnetic order is undecided, since the lowest states are too close to rank with confidence."]}, "run_times": {"this_property": ["HSE06 single point with band energies, 2 runs (7 atoms, 80 k-points, bands at 11 k-points, spin-polarised): 65 s to 1.9 min each on 16 vCPUs (AMD EPYC).", "PBEsol+U single point, 6 runs (7 atoms, 16 k-points, spin-polarised): 8 to 12 s each on 4 vCPUs (AMD EPYC), summing to 59 s.", "PBEsol+U search for the lowest filling of the orbitals (7 atoms, 16 k-points, spin-polarised, light settings): 75 s on 4 vCPUs (AMD EPYC).", "Together these used 57 vCPU-minutes."]}}